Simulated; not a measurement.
{"formula": "V3Mn2Al3", "space_group": "Immm", "property": "orbital make-up of the electronic states", "method": {"name": "r²SCAN, with Löwdin's projections of the states", "program": "our DFT code", "known_error": "In our tests on 61 crystals, our DFT code and VASP agreed within 0.05 eV on a centre and 1 point on a share nine times in ten, but another choice of orbitals often changes a share by 10 to 60% of itself, and typically moves a centre by 0.1 eV, or by 0.3 for an early metal's d and 0.7 for a metal's p."}, "notes": ["Our DFT code projects the states on free atoms' orbitals, made orthogonal by Löwdin's method, and our own script averages over energy, so counts and shares are approximate.", "A shell's centre is the mean energy of the middle 80% of its filled states, over all its element's atoms, and its marks are the means around their 10% and 90% points. Its count includes its share of the bonds, so a formally empty shell has one too.", "Energies are from the Fermi level, and states are counted down to −12 eV, or −17 for V 3d and Al 3p. A shell may have gaps between its marks, so its centre is a mean and needn't be a level. Weight in a distant band can pull a mark far out, and the centre too.", "Densities of states are of both spins, and are converged to about 5%, except beside narrow peaks and in dips. Those at the Fermi level are averaged over about 0.1 eV, so beside a steep edge they take in its tail.", "The rest of the states lies in shells that aren't named, such as most elements' outer s, or in no orbital, as between the atoms. Most metals' empty p shells aren't projected on, so their neighbours' counts and shares take in part of that weight.", "The remaining notes are on the crystal's structure and ground state.", "r²SCAN can give a metal moments that are too large, or that the real one lacks, and can choose the wrong order.", "r²SCAN's large moments on V made several metals' volumes over 5% too large in our tests."], "structure": {"cell": {"a": 4.164, "b": 4.242, "c": 12.692}, "sites": [["V", "2a", 0, 0, 0], ["V", "4j", 0.5, 0, 0.1321], ["Mn", "4i", 0, 0, 0.2477], ["Al", "2c", 0.5, 0.5, 0], ["Al", "4j", 0.5, 0, 0.3673]], "relaxed_in": "r²SCAN", "starting_structure": "a calculated one from the Alexandria database"}, "values": {"filled_shells": {"V 3d": {"electrons_per_atom": 4.0, "centre_eV": -1.65, "lower_mark_eV": -3.7, "upper_mark_eV": -0.6}, "Mn 3d": {"electrons_per_atom": 5.8, "centre_eV": -2.55, "lower_mark_eV": -4.1, "upper_mark_eV": -1.0}, "Al 3p": {"electrons_per_atom": 2.5, "centre_eV": -3.42, "lower_mark_eV": -6.8, "upper_mark_eV": -1.0}}, "states_at_the_fermi_level_per_eV_per_atom": 0.43, "mean_states_per_eV_per_atom_in_ranges_from_the_fermi_level": {"−1.5 to 0 eV": 0.92, "−0.3 to 0 eV": 0.46, "0 to 0.3 eV": 0.45, "0 to 1.5 eV": 0.6}, "shares_at_the_fermi_level_percent": {"V 3d": 50, "Mn 3d": 22, "Al 3p": 14, "the rest": 14}, "states_at_the_fermi_level_per_eV_per_atom_of_its_element": {"V 3d": 0.58, "Mn 3d": 0.39, "Al 3p": 0.16}}, "ground_state": {"method": "r²SCAN", "program": "our DFT code", "energy_above_hull_meV_per_atom": 34, "magnetic_order": "ferrimagnetic"}, "notes_on_the_results": {"notes": ["Within 1.5 eV of the Fermi level the density of states, per eV and atom and averaged over about 0.1 eV, is highest (1.66) at −1.25 eV. It stays above half of that from −1.63 to −0.83 eV, which reaches beyond those 1.5 eV. Within 1.5 eV of the Fermi level it is lowest (0.39) at +0.45 eV."]}, "run_times": {"this_property": ["Our DFT code, r²SCAN single point with density of states (8 atoms, 9×9×9 k-mesh, 17×17×17 k-mesh for the density of states, spin-polarised): 51 s on 16 vCPUs (AMD EPYC)."]}}